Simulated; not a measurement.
{"formula": "Ti2SnS4", "space_group": "C2/m", "property": "Mössbauer parameters", "of": {"nucleus": "119Sn"}, "method": {"name": "r²SCAN", "program": "dft", "known_error": "In our tests its isomer shifts missed 27 measured ones by 0.12 mm/s on average, and its splittings were typically a quarter off, and too large for tin(II)."}, "notes": ["The parameters are for atoms at rest. Velocities are for the γ ray of 23.87 keV. The splitting has the sign of eQVzz, for the excited level's tabulated quadrupole moment Q of −132 mb (Stone, IAEA, INDC(NDS)-0833, 2021).", "The isomer shift is against CaSnO₃ or SnO₂, from the density at the nucleus by a straight line that is fitted to the measured shifts of 27 sites. How well it ranks similar crystals hasn't been tested.", "Spin–orbit coupling is left out, which can move the gradients at and beside Sn. In our tests it moved some heavy elements' by next to nothing, and Bi's in Bi₂Se₃ by over half.", "Where the asymmetry is near 1, the signs and Vzz's axis say little."], "values": {"sites": {"Sn": {"isomer_shift_mm_per_s": 3.7, "quadrupole_splitting_mm_per_s": 1.21, "Vzz_1e21_V_per_m2": -13.1, "asymmetry": 0.84, "Vzz_axis": "along b"}}}, "structure": {"cell": {"a": 15.456, "b": 3.415, "c": 5.973, "beta": 110.14}, "sites": [["Ti", "4i", 0.2531, 0, 0.2499], ["Sn", "2a", 0, 0, 0], ["S", "4i", 0.1497, 0, 0.8298], ["S", "4i", 0.3478, 0, 0.6716]], "relaxed_in": "r²SCAN", "starting_structure": "a calculated one from the Open Quantum Materials Database"}, "ground_state": {"method": "r²SCAN", "program": "dft", "energy_above_hull_meV_per_atom": 64, "magnetic_order": "none"}, "notes_on_the_results": {"notes": ["By Löwdin's projections, Sn's valence shell holds 1.85 s and 1.69 p electrons, of which the p orbital along the axis of Vzz holds 0.67 electrons, and the two across it 0.51 each on average. These counts move charge from anions to cations, so they compare only between sites with like neighbours, and to about 0.03 electron. In our tests an imbalance of under 0.2 electron followed the gradient poorly. In a few test crystals an s electron was worth about +3.6 mm/s of shift, and a p electron −0.4."]}, "run_times": {"this_property": ["r²SCAN single point with electric field gradients, 2 runs (7 atoms): 13 s (1,440 k-points) and 22 s (3,072 k-points) on 16 vCPUs (AMD EPYC).", "r²SCAN single point (7 atoms, 756 k-points): 10 s on 16 vCPUs (AMD EPYC).", "Together these used 12 vCPU-minutes."]}}